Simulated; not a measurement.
{"film": "Rh", "face": "Rh(111)", "precursor": "RhF6", "co_reactants": ["AlH3(N(CH3)3)"], "about": "A calculated cycle of thermal atomic layer deposition (ALD), in growth on one face of the film itself, so it says nothing of nucleation on another material. Its values are calculated, and use a measurement only where they say so. The precursor and the process may never have been tried, and volatility wasn't calculated. * marks an adsorbed species, (g) a gas and (s) a solid. Formulas show which atoms are joined, and no multiple bonds.", "caveat": "In rev-vdW-DF2's tests of this slab with Cl, CO and an adatom, a finer k-mesh than the energies' moved an energy of adsorption by up to 0.01 eV (0.6%), a wider cell (where the site was the same) by 0.04 eV (2.1%), and more held layers by 0.06 eV (3.0%), where the percentages are of those energies' mean size. The clean slab has no moment in rev-vdW-DF2, but r²SCAN+rVV10 has a magnetic state that is 3 meV an atom lower, which isn't used.", "series": ["Thermal ALD on Rh(111) with AlH3(N(CH3)3), in which the metal's precursor changes", "Thermal ALD on Rh(111) from RhF6, in which the co-reactant changes", "Thermal ALD from RhF6 and AlH3(N(CH3)3), in which the film or its face changes"], "conditions": "RhF6 at 10 Pa for 2 s, then AlH3(N(CH3)3) at 100 Pa for 10 s, each followed by 5 s in vacuum.", "method": {"slab": "The slab was cut from the crystal at rev-vdW-DF2's lattice (a = 3.811 Å), and is 6.6 Å thick, with its lowest 50% of atoms held.", "dft": "Plane-wave PAW DFT in our DFT code. Each adsorbed fragment and each step was calculated alone on a slab about 11 to 14 Å wide. Learned potentials proposed poses and paths, and rev-vdW-DF2 gave the structures and the adsorbates' harmonic vibrations. r²SCAN+rVV10, optB88-vdW and RPBE are single points on those. optB88-vdW is close kin to rev-vdW-DF2, so their agreement shows little. RPBE has no dispersion, and can leave a molecule unbound on those structures, which acts as a false barrier to its landing, so its kinetics means little for bulky precursors. r²SCAN+rVV10 would make this slab a magnet, so for states with a moment it ran without spin, and rev-vdW-DF2's change with spin was added. ", "network": "The steps were listed by rule: the loss of each ligand, the scissions of small fragments, chosen transfers of H and of ligands, and the ways to volatile products. A step outside that list may be faster. A metal complex or silane that any of our cycles doses is taken only in the pose in which it lands, even where a step makes it on the face. Some have a form that is lower by 0.2 to about 2 eV, so such a step can be far too slow. A larger ligand breaks down only by the one or two routes that a rough search with the learned potential PET-MAD found easiest, and takes H in one order. That choice matters: for one Ru precursor, adding other cycles' carbon fragments cut the growth 7 to 600 times, and the precursor's own deposition thousands of times. The co-reactant by itself runs on all this cycle's steps, which depend on the precursor's ligands, so its own deposit, and whether growth counts as self-limited, can differ greatly between cycles on one face.", "rates": "Harmonic transition-state theory, on the adsorbates' own modes less a saddle's lowest, with those under 50 cm⁻¹ raised to that, and ideal gases with their full entropy. There's no tunnelling, and equivalent paths count once. Diffusion and a molecule's landing in its adsorbed state are assumed to have no barrier. An atom joins or leaves a solid, with no barrier, as a bare adatom. On a flat face a lone one usually lies well above the solid, so the last ligand may leave more easily at a real step or island. A metal atom can also do so with one of the face's O, as at a kink, and in a further run with one halogen. Either can give etching, which may or may not be real. Where DFT's layers of a compound film's own elements, or of Al or Zn, gather into islands, atoms also pass straight between those and the solids, which can speed etching as well as growth, though a step's values are a lone adatom's. Other atoms first have to leave theirs.", "simulation": "Our own mean-field rate equations, with 15 sites a nm² and nothing fitted to measurements, ran from the clean face for up to 100 cycles. Residues can go on building up for thousands, so even a growth that isn't marked as still changing may later fall, or stop. By-products never return, one with a metal, Si or B but no C or H leaves no faster than its vapour pressure in that functional allows (where it isn't also a reactant, and the calculated solids and 100 Pa of O2 can make it up; RPBE's is often many powers of ten above the others', and can give false etching), and the face keeps its structure. In a cycle, residues stay on top and block the face, and a solid that their chemical potentials favour is only noted. The precursor was also run by itself, on the steps that all its cycles on this face share, and once more with its metal's carbides, nitrides, oxides and phosphides free to grow and one atomic layer of the film within reach. Any carbon of its own can also become graphite, with no barrier, in a third such run, and in no other. In those three its own O, and its N except on a nitride, are crowded as its other fragments are. No other solid has a surface of its own, so the model can miss the growth of an oxide that ends a real window. The cycles ended sooner only where they repeated exactly, or were very slow to integrate. Any others are marked as still changing if their deposit varied by over 5% plus 0.005 atoms a nm² in the last 30, unless they swing. A swing's mean can depend on the time steps. Bare foreign adatoms that are under 1e-20 a site name no solid, unless the face also holds islands of them, or bare carbon chains.", "crowding": "A fragment's binding weakens as in DFT's layers of it, or of one with the same two or more atoms other than H, and steeply beyond the densest, which a small cell can make too sharp for a large ligand. Any other, and NH3, is raised by the layer's spreading pressure times its van der Waals footprint, and if it's volatile by at most its binding. Any attraction in DFT's layers is left out, unless single atoms gather into islands. A gas with a calculated vapour pressure counts as volatile above 1e-4 Pa, a sharp switch that can itself start or stop the growth. Only this cycle's own layers lend their curves, so another cycle on this face may crowd the same fragment differently. A molecule that may lie on top of the layer takes almost no room, so one that evaporates slowly can pile up past a layer. A metal complex's saddle is raised as its reactants are, and any other by the mean of its two sides. There are no hydrogen bonds between unlike species, so NH3 and H2O are hindered too much. In 5678 of our rev-vdW-DF2 calculations of a fragment or a saddle in a layer of another, made after this rule was chosen, the mean rise was 0.52 eV, and 0.80 eV by this rule, whose mean error was 0.50 eV (77% of the rises' mean size). 40% of those layers were of O, CO, Cl or F, and 75% on pure metals. A full layer can jam, since a step's products need their whole size in it, which can give a false lack of growth. Growth can be very sensitive to those sizes: making one residue 7% smaller cut one cycle's a hundredfold, and giving fragments that differ only in H their own sizes, in place of one, moved some onsets by over 200 K, in several functionals alike. The model also assumes that H crowds only H, that bare metal atoms crowd only each other, that a co-reactant's own O, N, halogen, Si, B, Al or Zn species crowd only each other (but for O beside a halide or oxide precursor), and that all the rest crowd each other. In DFT's layers those groups do crowd each other. The assumption stands in for a real layer's defects and for reactions on top of it, so the groups' amounts can add up to more than a real face holds. One further run has a single group. Where a layer was calculated in two cells, and its lone fragment binds more strongly in the wider one than in the narrower, that gain is left out, as is any smaller repulsion. Once off its Al, the alane's amine is crowded with the precursor's residues, on its own layer's curve, but is raised by at most its binding."}, "checks_against_measurements": ["This model missed our pass mark against published processes (70% of each outcome right, and temperatures within 50 K, better than guessing their median and 75% in order). So did an earlier version, whose cases guided its changes. It ran at its own doses, on flat faces, and is fitted to no case, but wasn't built blind to any. Growth counted, self-limited or not, at any temperature that the paper tried, unless one foreign solid stayed favoured. The figures are rev-vdW-DF2's. Its new cases are too few for a pass. Of 6 processes that grew the metal, it grew it in 3, but all of those are just old cases with one more dose. In 6 that grew an oxide or a nitride, it grew no metal, but nothing else either. For 7 precursors, its temperatures of decomposition were a mean 219 K from the published ones (42% of the absolute temperature; +162 K with its sign), or 120 K (23%; +40 K) if their carbon can become graphite, against 85 K for guessing their median. Many of the published ones are only upper bounds, and one is disputed. On the old cases, which are no test of the changes, it grew the metal in 19 of the 24 that did (RPBE in 4, and rev-vdW-DF2 in 2 if every adsorbate crowds every other), and wrongly in 3 of the 11 that didn't. It was off by 78 K (16%; +58 K) in 18 lowest reported temperatures of growth, against 47 K for guessing, and by 267 K (50%; +255 K) in 8 of decomposition, or 126 K (24%; +37 K) with graphite, against 86 K. Temperatures outside 50 to 650 °C count as those ends, and without graphite 9 of the 15 precursors didn't decompose below 650 °C. Most of the processes that grew the metal burn the ligands of Ru, Rh or Ir, and none confirms the model's growth from a chloride, or of a silicide or an aluminide.", "Against the tabulated enthalpies of 26 whole reactions of 12 precursors (halides, carbonyls and RuO₄), for each molecule of precursor, the mean absolute error was 1.57 eV (47% of the mean size) in rev-vdW-DF2, 1.59 (47%) in r²SCAN+rVV10, 1.94 (57%) in optB88-vdW and 1.76 (52%) in RPBE. Every one was too far uphill in every method, so the methods' spread doesn't show this error. VASP repeated three of them in all but RPBE, and was a further 0.05 to 0.36 eV uphill (2% to 13% of the error). In rev-vdW-DF2, 93 differences between them of over 0.3 eV (5.1 on average) were 15% off, and 95% had the right sign. So rev-vdW-DF2 missed our pass mark (0.5 eV and 15%). For 3 that burn two precursors' ligands, the mean absolute error was 5.53 eV (8.9% of the mean size) in rev-vdW-DF2, 4.46 (7.1%) in r²SCAN+rVV10, 5.67 (9.1%) in optB88-vdW and 4.88 (7.8%) in RPBE. So rev-vdW-DF2 missed our pass mark (the same).", "Against 15 barriers of small molecules on Ru, Rh, Ir and NiAl, derived from measurements (three are those of functionals that match molecular beams, one of them RPBE), the mean absolute error was 0.41 eV (46% of the mean size) in rev-vdW-DF2, 0.50 (55%) in r²SCAN+rVV10, 0.35 (39%) in optB88-vdW and 0.16 (18%) in RPBE. On average rev-vdW-DF2 put the 7 from the gas 0.56 eV (77%) too low, the 5 splittings on the surface 0.29 eV (31%) too low and the 3 recombinations 0.28 eV (22%) too high. In rev-vdW-DF2, 29 differences between them of over 0.2 eV (0.87 on average) were 58% off, and 86% had the right sign. So rev-vdW-DF2 missed our pass mark (0.2 eV and 25%, with differences under 50% off and 85% right in sign). RPBE met it. Trends between faces are barely tested. No measured case had a halogen, a precursor or a large ligand, or was on Mo or a silicide.", "Against 9 binding energies of H, O and small molecules on Ru, Rh and Ir, derived from measurements, the mean absolute error was 0.33 eV (29% of the mean size) in rev-vdW-DF2, 0.49 (43%) in r²SCAN+rVV10, 0.33 (29%) in optB88-vdW and 0.29 (25%) in RPBE. In rev-vdW-DF2, all of them were too strong. RPBE's error is mostly that of NH₃ and two alkanes, which it binds too weakly or not at all. In rev-vdW-DF2, 7 differences between them of over 0.2 eV (0.61 on average) were 25% off, and 100% had the right sign. So rev-vdW-DF2 missed our pass mark (0.2 eV and 25%, with differences under 50% off and 85% right in sign). Trends between faces are barely tested. No measured case had a halogen, a precursor or a large ligand, or was on Mo or a compound."], "this_network": {"fragments": 76, "steps": {"with a saddle": 103, "with no saddle on their lowest proposed path": 1, "with an estimated top": 4, "dropped, since a fragment of theirs falls apart by itself": 5, "left out for want of a value": 4}, "layers": 15, "left_out": ["AlH2F* → AlH2* + F*", "RhF6* + AlH2* → RhF5* + AlH2F*", "RhF6* + AlH3* → RhF5* + AlH3F*", "RhF6* + H* → RhF5* + HF*"]}, "how_steps_are_given": "Each functional's list is the reaction energy and the barrier (electronic, in eV), and log10 of the rate constant per second at 200, 300 and 400 °C. All are for the bare face, and count from reactants that lie apart, so crowding changes them. A rate is the constant times each reactant's coverage, and a landing's is for one site at its dose's pressure. The bonds and the prefactor are rev-vdW-DF2's, and the prefactor goes with the electronic barrier at 300 °C. The lists of fastest steps rank only scissions, chosen transfers and desorption, and not additions or most other reverse steps, which may be faster.", "cycle": {"simulation": "rev-vdW-DF2's at 350 °C", "outcome": "the cycles deposit an excess of the co-reactant's metal, off the film's composition, with solid RhAl favoured; the co-reactant by itself, from the clean face, goes on depositing its own metal", "its last cycle's balance for each Rh atom, to two figures, without traces but with side reactions, which an endless supply of gas can make huge": "530000 AlH3(N(CH3)3)(g) + 12 RhF6(g) → 530000 Al(s) + Rh(s) + 4.9 RhF5(g) + 6.4 RhF4(g) + 0.16 AlHF2(g) + 21 AlF(g) + 530000 N(CH3)3(g) + 4.2 C2H4(g) + 4.6 HCN(g) + 800000 H2(g) + 0.64 CH4(g) + 2.5 HF(g)", "doubt": "For its gases to leave at 350 °C, the model's crowding has to weaken their binding: AlF's by at least 1.0 eV, RhF4's by at least 1.6 eV and RhF5's by at least 2.3 eV. On a real face they may stay, or react in another way.", "route": "One closed route along that cycle's net flows, for one unit of Rh. Others run beside it, so its net reaction needn't be the balance.", "net": {"reaction": "6 AlH3(N(CH3)3)(g) + RhF6(g) → Rh(s) + 6 AlF(g) + 6 N(CH3)3(g) + 9 H2(g)", "electronic energy, and free energy at 200, 300 and 400 °C with each gas at 1 bar, in eV": {"rev-vdW-DF2": [-6.85, -16.42, -18.28, -20.14], "r²SCAN+rVV10": [-4.38, -13.95, -15.81, -17.67], "optB88-vdW": [-6.51, -16.08, -17.94, -19.79], "RPBE": [-8.24, -17.82, -19.67, -21.53]}, "agreement": "The functionals agree on the sign at 300 °C, where they differ by up to 3.86 eV, or 22% of its mean size.", "by_other_methods": {"about": "Enthalpy at 298 K, partly from measurement. The gases and the solid's free atoms are in each method, in Gaussians, with rev-vdW-DF2's vibrations. The atoms condense by their elements' measured enthalpies of sublimation (CRC Handbook, 2000), and a compound forms from its elements in rev-vdW-DF2. It has no spin–orbit coupling, whose lowering of a heavy atom would put deposition further downhill. No rate or simulation uses it. Against the tabulated enthalpies of 12 reductions of gaseous halides and oxides by H₂, the mean absolute error was 0.46 eV (20% of the mean size) in ωB97M-V, 0.55 (23%) in ωB97M(2) and 0.35 (15%) in CCSD(T). So ωB97M-V missed our pass mark (0.5 eV and 15%). On the 26 reactions by which the slabs' methods were checked, the mean absolute error was 0.72 eV (21% of the mean size) in ωB97M-V, 0.85 (25%) in ωB97M(2) and 0.32 (9.4%) in CCSD(T). On the 3 that burn ligands, the mean absolute error was 1.68 eV (2.7% of the mean size) in ωB97M-V, 1.68 (2.7%) in ωB97M(2) and 0.32 (2.1%) in CCSD(T) (on the 1 that gave a value). No scored case had Rh or Ir.", "enthalpy_at_25_°C_eV": {"CCSD(T)": -9.46, "ωB97M-V": -9.68, "ωB97M(2)": -8.61}}}, "doses": [{"dose": "RhF6", "sum": "6 Al(s) + RhF6(g) → Rh(s) + 6 AlF(g)", "steps": [{"step": "RhF6(g) → RhF6*", "rev-vdW-DF2": [-4.08, 0.0, 3.7, 3.7, 3.7], "r²SCAN+rVV10": [-4.72, 0.0, 3.7, 3.7, 3.7], "optB88-vdW": [-4.31, 0.0, 3.7, 3.7, 3.7], "RPBE": [-3.06, 0.0, 3.7, 3.7, 3.7]}, {"step": "Al(s) → Al*", "times": "6", "reaction_energy_eV": {"rev-vdW-DF2": -1.11, "r²SCAN+rVV10": -1.08, "optB88-vdW": -1.18, "RPBE": -0.75}}, {"step": "RhF6* + Al* → RhF5* + AlF*", "rev-vdW-DF2": [-3.33, 0.16, 11.2, 11.5, 11.7], "r²SCAN+rVV10": [-3.71, 0.08, 12.0, 12.1, 12.2], "optB88-vdW": [-3.31, 0.13, 11.5, 11.7, 11.8], "RPBE": [-3.09, 0.41, 8.5, 9.3, 9.8], "bonds_at_the_saddle": "Rh–F 1.91 Å, F–Al 3.45 Å", "log10_prefactor": 12.9}, {"step": "RhF5* → RhF4* + F*", "rev-vdW-DF2": [-0.68, 0.43, 9.1, 9.8, 10.4], "r²SCAN+rVV10": [-0.82, 0.48, 8.5, 9.4, 10.0], "optB88-vdW": [-0.74, 0.42, 9.2, 10.0, 10.5], "RPBE": [-0.53, 0.44, 9.0, 9.8, 10.4], "bonds_at_the_saddle": "Rh–F 2.49 Å", "log10_prefactor": 13.7}, {"step": "RhF4* → RhF3* + F*", "rev-vdW-DF2": [0.14, 0.63, 6.8, 7.9, 8.7], "r²SCAN+rVV10": [0.33, 0.85, 4.5, 6.0, 7.1], "optB88-vdW": [0.23, 0.69, 6.1, 7.4, 8.3], "RPBE": [0.0, 0.45, 8.6, 9.5, 10.1], "bonds_at_the_saddle": "Rh–F 2.50 Å", "log10_prefactor": 13.5}, {"step": "RhF3* → RhF2* + F*", "rev-vdW-DF2": [-0.05, 0.5, 7.3, 8.3, 8.9], "r²SCAN+rVV10": [-0.18, 0.47, 7.7, 8.5, 9.1], "optB88-vdW": [-0.08, 0.46, 7.8, 8.6, 9.2], "RPBE": [0.1, 0.57, 6.6, 7.6, 8.4], "bonds_at_the_saddle": "Rh–F 1.99 Å", "log10_prefactor": 12.6}, {"step": "RhF2* → RhF* + F*", "note": "Its lowest proposed path had no saddle. Any further barrier is the height of a pose on that path over the lowest one.", "rev-vdW-DF2": [0.21, 0.4, 9.6, 10.4, 10.9], "r²SCAN+rVV10": [0.34, 0.61, 7.4, 8.5, 9.3], "optB88-vdW": [0.28, 0.46, 9.0, 9.9, 10.4], "RPBE": [0.1, 0.21, 11.7, 12.0, 12.3], "log10_prefactor": 13.9}, {"step": "RhF* → Rh* + F*", "rev-vdW-DF2": [0.64, 0.75, 4.7, 6.1, 7.0], "r²SCAN+rVV10": [0.53, 0.7, 5.2, 6.5, 7.4], "optB88-vdW": [0.6, 0.69, 5.3, 6.6, 7.5], "RPBE": [0.81, 0.83, 3.8, 5.3, 6.4], "bonds_at_the_saddle": "Rh–F 3.62 Å", "log10_prefactor": 12.7}, {"step": "Al* + F* → AlF*", "times": "5", "rev-vdW-DF2": [-2.13, 0.11, 11.7, 11.9, 12.0], "r²SCAN+rVV10": [-2.09, 0.19, 10.7, 11.1, 11.4], "optB88-vdW": [-2.15, 0.1, 11.8, 12.0, 12.1], "RPBE": [-2.42, 0.04, 12.4, 12.5, 12.5], "bonds_at_the_saddle": "Al–F 3.69 Å", "log10_prefactor": 12.8}, {"step": "AlF* → AlF(g)", "times": "6", "rev-vdW-DF2": [3.17, 3.17, -17.2, -11.5, -7.5], "r²SCAN+rVV10": [3.7, 3.7, -22.9, -16.2, -11.5], "optB88-vdW": [3.13, 3.13, -16.8, -11.1, -7.2], "RPBE": [2.78, 2.78, -13.1, -8.1, -4.6], "log10_prefactor": 16.4}, {"step": "Rh* → Rh(s)", "reaction_energy_eV": {"rev-vdW-DF2": -1.55, "r²SCAN+rVV10": -1.62, "optB88-vdW": -1.47, "RPBE": -1.36}}]}, {"dose": "AlH3(N(CH3)3)", "sum": "6 AlH3(N(CH3)3)(g) → 6 Al(s) + 6 N(CH3)3(g) + 9 H2(g)", "steps": [{"step": "AlH3(N(CH3)3)(g) → AlH3(N(CH3)3)*", "times": "6", "rev-vdW-DF2": [-4.02, 0.0, 4.9, 4.9, 4.9], "r²SCAN+rVV10": [-4.65, 0.0, 4.9, 4.9, 4.9], "optB88-vdW": [-3.84, 0.0, 4.9, 4.9, 4.9], "RPBE": [-2.84, 0.0, 4.9, 4.9, 4.9]}, {"step": "AlH3(N(CH3)3)* → AlH2(N(CH3)3)* + H*", "times": "6", "rev-vdW-DF2": [-0.1, 0.04, 13.0, 13.1, 13.1], "r²SCAN+rVV10": [-0.08, 0.06, 13.0, 13.1, 13.1], "optB88-vdW": [-0.08, 0.05, 13.0, 13.1, 13.1], "RPBE": [-0.09, 0.06, 13.0, 13.1, 13.1], "bonds_at_the_saddle": "Al–H 2.38 Å", "log10_prefactor": 13.5}, {"step": "AlH2(N(CH3)3)* → AlH(N(CH3)3)* + H*", "times": "6", "rev-vdW-DF2": [-0.07, 0.05, 13.0, 13.1, 13.1], "r²SCAN+rVV10": [-0.04, 0.06, 13.0, 13.1, 13.1], "optB88-vdW": [-0.04, 0.06, 13.0, 13.1, 13.1], "RPBE": [-0.08, 0.05, 13.0, 13.1, 13.1], "bonds_at_the_saddle": "Al–H 2.45 Å", "log10_prefactor": 13.5}, {"step": "AlH(N(CH3)3)* → Al(N(CH3)3)* + H*", "times": "6", "rev-vdW-DF2": [-0.08, 0.04, 13.0, 13.1, 13.1], "r²SCAN+rVV10": [-0.06, 0.06, 13.0, 13.1, 13.1], "optB88-vdW": [-0.05, 0.06, 13.0, 13.1, 13.1], "RPBE": [-0.08, 0.05, 13.0, 13.1, 13.1], "bonds_at_the_saddle": "Al–H 2.47 Å", "log10_prefactor": 13.4}, {"step": "Al(N(CH3)3)* → Al* + N(CH3)3*", "times": "6", "rev-vdW-DF2": [0.29, 1.11, 2.1, 4.1, 5.5], "r²SCAN+rVV10": [0.28, 1.25, 0.7, 2.9, 4.4], "optB88-vdW": [0.27, 1.07, 2.5, 4.4, 5.8], "RPBE": [0.9, 1.17, 1.4, 3.5, 5.0], "bonds_at_the_saddle": "Al–N 3.31 Å", "log10_prefactor": 13.8}, {"step": "N(CH3)3* → N(CH3)3(g)", "times": "6", "rev-vdW-DF2": [1.33, 1.33, 3.6, 5.9, 7.5], "r²SCAN+rVV10": [1.6, 1.6, 0.7, 3.5, 5.4], "optB88-vdW": [1.4, 1.4, 2.8, 5.2, 6.9], "RPBE": [0.1, 0.1, 13.0, 13.1, 13.1], "log10_prefactor": 17.6}, {"step": "2 H* → H2*", "times": "9", "rev-vdW-DF2": [0.57, 0.59, 7.6, 8.9, 9.8], "r²SCAN+rVV10": [0.62, 0.63, 7.1, 8.5, 9.4], "optB88-vdW": [0.53, 0.57, 8.1, 9.3, 10.1], "RPBE": [0.53, 0.55, 8.1, 9.3, 10.1], "bonds_at_the_saddle": "H–H 1.17 Å", "log10_prefactor": 14.1}, {"step": "H2* → H2(g)", "times": "9", "rev-vdW-DF2": [0.47, 0.47, 9.4, 10.2, 10.7], "r²SCAN+rVV10": [0.65, 0.65, 7.4, 8.6, 9.3], "optB88-vdW": [0.39, 0.39, 10.3, 10.9, 11.3], "RPBE": [0.22, 0.22, 12.0, 12.3, 12.6], "log10_prefactor": 14.3}, {"step": "Al* → Al(s)", "times": "6", "reaction_energy_eV": {"rev-vdW-DF2": 1.11, "r²SCAN+rVV10": 1.08, "optB88-vdW": 1.18, "RPBE": 0.75}}]}]}, "competing_reactions": {"fastest_steps_of_each_reactant_and_ligand": {"RhF6*": [{"step": "RhF6* + Al* → RhF5* + AlF*", "values": "as above"}, {"step": "RhF6* → RhF5* + F*", "rev-vdW-DF2": [-1.2, 0.32, 9.7, 10.2, 10.6], "r²SCAN+rVV10": [-1.62, 0.07, 12.3, 12.4, 12.4], "optB88-vdW": [-1.16, 0.3, 9.9, 10.4, 10.8], "RPBE": [-0.67, 0.77, 4.9, 6.2, 7.2], "bonds_at_the_saddle": "Rh–F 2.43 Å", "log10_prefactor": 13.0}, {"step": "RhF6* → RhF6(g)", "rev-vdW-DF2": [4.08, 4.08, -26.9, -19.5, -14.4], "r²SCAN+rVV10": [4.72, 4.72, -33.8, -25.2, -19.2], "optB88-vdW": [4.31, 4.31, -29.3, -21.5, -16.0], "RPBE": [3.06, 3.06, -16.1, -10.6, -6.7], "log10_prefactor": 16.3}], "AlH3(N(CH3)3)*": [{"step": "AlH3(N(CH3)3)* → AlH2(N(CH3)3)* + H*", "values": "as above"}, {"step": "AlH3(N(CH3)3)* → AlH3* + N(CH3)3*", "rev-vdW-DF2": [0.35, 1.49, -1.6, 1.0, 2.9], "r²SCAN+rVV10": [0.4, 1.61, -2.9, -0.1, 1.9], "optB88-vdW": [0.28, 1.45, -1.2, 1.3, 3.1], "RPBE": [0.73, 1.54, -2.1, 0.6, 2.5], "bonds_at_the_saddle": "Al–N 3.30 Å", "log10_prefactor": 14.1}, {"step": "AlH3(N(CH3)3)* → AlH3(N(CH3)3)(g)", "rev-vdW-DF2": [4.02, 4.02, -25.0, -17.7, -12.6], "r²SCAN+rVV10": [4.65, 4.65, -31.7, -23.3, -17.4], "optB88-vdW": [3.84, 3.84, -23.1, -16.1, -11.3], "RPBE": [2.84, 2.84, -12.4, -7.3, -3.8], "log10_prefactor": 17.6}], "N(CH3)3*": [{"step": "N(CH3)3* → CH3N(CH2)CH3* + H*", "rev-vdW-DF2": [-0.17, 0.7, 6.8, 7.9, 8.6], "r²SCAN+rVV10": [-0.23, 0.68, 6.9, 8.0, 8.7], "optB88-vdW": [-0.07, 0.81, 5.6, 6.8, 7.7], "RPBE": [-0.01, 0.84, 5.2, 6.6, 7.5], "bonds_at_the_saddle": "C–H 1.47 Å", "log10_prefactor": 14.0}, {"step": "N(CH3)3* → N(CH3)3(g)", "values": "as above"}]}, "the_precursor_alone": {"about": "One dose and purge of the precursor on the clean face at 400 °C, in rev-vdW-DF2's simulation.", "gases_given_off_less_taken_up_per_nm2": {"RhF6(g)": -11, "RhF5(g)": 5.4, "RhF4(g)": 4.5, "F2(g)": 2.7, "F(g)": 0.16}, "left_on_each_nm2": {"F*": 14}, "doubt": "For its gases to leave at 400 °C, the model's crowding has to weaken their binding: RhF5's by at least 2.1 eV, RhF4's by at least 1.4 eV and F2's by at least 3.0 eV. On a real face they may stay, or react in another way.", "one_of_its_routes": "RhF6(g) → RhF5(g) + F*", "steps": [{"step": "RhF6(g) → RhF6*", "values": "as above"}, {"step": "RhF6* → RhF5* + F*", "values": "as above"}, {"step": "RhF5* → RhF5(g)", "rev-vdW-DF2": [4.71, 4.71, -31.2, -22.6, -16.6], "r²SCAN+rVV10": [5.53, 5.53, -40.0, -29.8, -22.8], "optB88-vdW": [4.84, 4.84, -32.6, -23.8, -17.6], "RPBE": [3.22, 3.22, -15.3, -9.5, -5.4], "log10_prefactor": 18.8}]}, "by_thermodynamics": {"about": "Each reactant's most favourable overall reaction by itself or with the film, whatever its rate, among the calculated solids and this network's gases, by rev-vdW-DF2's free energy at 300 °C.", "RhF6": {"reaction": "Rh(s) + RhF6(g) → 2 RhF3(s)", "electronic energy, and free energy at 200, 300 and 400 °C with each gas at 1 bar, in eV": {"rev-vdW-DF2": [-3.86, -2.72, -2.49, -2.27], "r²SCAN+rVV10": [-5.12, -3.97, -3.75, -3.53], "optB88-vdW": [-4.48, -3.33, -3.11, -2.88], "RPBE": [-2.43, -1.28, -1.06, -0.84]}, "agreement": "The functionals agree on the sign at 300 °C, where they differ by up to 2.69 eV, or 103% of its mean size."}, "AlH3(N(CH3)3)": {"reaction": "AlH3(N(CH3)3)(g) → AlN(s) + 3 CH4(g)", "electronic energy, and free energy at 200, 300 and 400 °C with each gas at 1 bar, in eV": {"rev-vdW-DF2": [-4.87, -5.97, -6.21, -6.44], "r²SCAN+rVV10": [-5.29, -6.39, -6.63, -6.86], "optB88-vdW": [-4.94, -6.04, -6.27, -6.5], "RPBE": [-4.98, -6.09, -6.32, -6.55]}, "agreement": "The functionals agree on the sign at 300 °C, where they differ by up to 0.42 eV, or 7% of its mean size."}}, "decomposition_in_the_gas": {"method": "Single points in Gaussian bases in our DFT code, on PBE0-D3(BJ) structures, for the single steps that a search with the learned potential OrbMol-v2 found likeliest. Saddles have transition-state theory's rates, and bonds that break without one a ceiling, from rejoining at every collision. The rates are for 10 Pa of the vapour in 100 Pa of N2, and are forward ones alone, so less is lost where the products rejoin. Surfaces, chains and routes of several steps aren't counted, and can be far faster. Against 5 measured rates of silanes' and aluminium alkyls' eliminations at high pressure, the rates were off by a mean factor of 18.1 in ωB97M-V, 19.8 in PBE0-D3(BJ) and 86.0 in r²SCAN-D4. As free-energy barriers, in ωB97M-V, 8 differences between them of over 0.2 eV (0.68 on average) were 29% off, and 100% had the right sign. So ωB97M-V missed our pass mark (tenfold, with differences under 50% off and 85% right in sign). No transition metal's rate was checked, nor the slowing at low pressure. These rates aren't in the simulation.", "RhF6": {"fastest_at_400_°C": "RhF6 → RhF5 + F", "doubts": ["The total lacks RhF6 → RhF4 + F2, which has no rate but may be faster."], "log10 of a ceiling on the calculated channels' forward rate per second at 200, 300 and 400 °C": {"ωB97M-V": [-1.2, 1.2, 2.8], "PBE0-D3(BJ)": [-3.8, -0.8, 1.2], "r²SCAN-D4": [-11.2, -6.3, -3.1], "ωB97M(2)": [-4.0, -0.9, 1.1], "CCSD(T)": [-1.9, 0.7, 2.3]}}, "AlH3(N(CH3)3)": {"fastest_at_400_°C": "AlH3(N(CH3)3) → AlH3 + N(CH3)3", "log10 of a ceiling on the calculated channels' forward rate per second at 200, 300 and 400 °C": {"ωB97M-V": [2.3, 4.2, 5.3], "PBE0-D3(BJ)": [2.3, 4.2, 5.3], "r²SCAN-D4": [2.0, 4.1, 5.2], "ωB97M(2)": [2.2, 4.2, 5.3], "CCSD(T)": [2.1, 4.1, 5.3]}}}}, "simulated_growth": {"about": "Simulated every 25 °C. Growth is the metal's atoms a nm² in the last cycle, and counts from 0.15. It's unlimited, as in chemical vapour deposition, if it's over 30 or if a dose of the precursor by itself still deposits over a quarter as much after 200 to 1,900 s of it, on the shared steps, which lack any traps or routes that this cycle's add. That deposit may then still be changing, by tenfold or more. What one reactant deposits otherwise is named at about that share, and etching is a net loss of the metal. Such rates assume an endless supply of gas. Self-limited growth needn't be saturated, since the cycle may clear the residues that stop a reactant by itself. A window is where growth is self-limited, the metal's share of the deposit is within 9 at.% of the film's, the precursor doesn't go on depositing with its residues, and no foreign solid is named. One is named only if it's favoured at the end of every dose (in unlimited growth, of the precursor's), among the elements and the incomplete set of compounds, nearly all binary, that were calculated. The face also has to hold over one atom a nm² of each of its foreign elements, even if only in whole ligands, so a solid may be favoured within a window too. Of several, the one that gains most for each of its atoms is named, though another may be more stable. Where the cycles swing, and no solid passes that test in all of them, one that passes it in over half of them is named. All four functionals put every checked deposition from a halide, a carbonyl or RuO4 too far uphill, by about half of its enthalpy's mean size, so a lack of growth, or etching, may be false even where they agree.", "doubt": "No calculated solid limits how fast AlHF2 can leave, so that volatility is assumed. AlF or AlF3 or RhF4 or RhF5 leaves as fast as its vapour pressure in the model allows at 100, 275 and 350 to 475 °C in rev-vdW-DF2; 150, 425 and 500 to 650 °C in r²SCAN+rVV10; 150, 250, 350 and 400 to 550 °C in optB88-vdW; 175 to 250 °C in RPBE. That rate is an upper bound, and the pressure can be several powers of ten off, so any etching, onset or end of growth there is unsure. At 175 to 225 °C in RPBE the cycles don't settle, but swing, and their mean is given. Such swings need the model's uniform layer, and may not be real. Near or below the simulated amounts of F*, DFT's layers rebuild the face or react, so their saturation is unsure, and a real face may go on reacting.", "rev-vdW-DF2": {"outcomes": {"50 °C": "no growth of Rh, with solid AlF3 favoured", "75 to 275 °C": "no growth of Rh, with solid AlF3 favoured; the co-reactant by itself, from the clean face, goes on depositing its own metal", "300 to 325 °C": "no growth of Rh, with solid C favoured; the co-reactant by itself, from the clean face, goes on depositing its own metal", "350 °C": "the cycles deposit an excess of the co-reactant's metal, off the film's composition, with solid RhAl favoured; the co-reactant by itself, from the clean face, goes on depositing its own metal", "375 to 650 °C": "the cycles deposit an excess of the co-reactant's metal, off the film's composition, with solid C favoured; the co-reactant by itself, from the clean face, goes on depositing its own metal"}, "°C": [100, 150, 200, 250, 300, 350, 400], "Rh in a cycle": [0, 0, 0, 0, 0, 1.1, 2.1], "Al in a cycle": [0, 0, 0, -0.029, 0, 570000, 1900000], "Rh from the precursor alone": [0, 0, 0, 0, 0, 0, 0], "atoms from AlH3(N(CH3)3) alone, in one dose after a long exposure of the clean face": [5.7, 220, 4600, 55000, 420000, 2400000, 10000000], "at_325_°C_where_the_cycles_give_no_growth": {"left_on_each_nm2": {"F*": 8.5, "AlF3*": 4.8, "C2*": 3.7}}}, "r²SCAN+rVV10": {"outcomes": {"50 to 100 °C": "no growth of Rh, with solid AlF3 favoured", "125 to 425 °C": "no growth of Rh, with solid AlF3 favoured; the co-reactant by itself, from the clean face, goes on depositing its own metal", "450 °C": "no growth of Rh, with solid C favoured; the co-reactant by itself, from the clean face, goes on depositing its own metal", "475 °C": "etching, with solid C favoured; the co-reactant by itself, from the clean face, goes on depositing its own metal", "500 °C": "the cycles deposit an excess of the co-reactant's metal, off the film's composition, with solid C favoured; the co-reactant by itself, from the clean face, goes on depositing its own metal", "525 °C": "the cycles deposit an excess of the co-reactant's metal, off the film's composition, with solid RhAl favoured; the co-reactant by itself, from the clean face, goes on depositing its own metal", "550 to 650 °C": "the cycles deposit an excess of the co-reactant's metal, off the film's composition, with solid C favoured; the co-reactant by itself, from the clean face, goes on depositing its own metal"}, "°C": [100, 150, 200, 250, 300, 350, 400], "Rh in a cycle": [0, 0, 0, 0, 0, 0, 0], "Al in a cycle": [0, 0, 0, 0, 0, 0, -0.027], "Rh from the precursor alone": [0, 0, 0, 0, 0, 0, 0], "atoms from AlH3(N(CH3)3) alone, in one dose after a long exposure of the clean face": [0.094, 6.7, 160, 2600, 26000, 190000, 960000], "where_the_layer_swings_from_cycle_to_cycle_so_that_the_last_ones'_mean_is_given": "500 °C", "at_400_°C_where_the_cycles_give_no_growth": {"left_on_each_nm2": {"AlF*": 16, "Al*": 16, "F*": 8.8, "C2*": 3.5}}}, "optB88-vdW": {"outcomes": {"50 °C": "no growth of Rh, with solid AlF3 favoured; the co-reactant by itself, from the clean face, goes on depositing its own metal", "75 °C": "no growth of Rh, with solid C favoured; the co-reactant by itself, from the clean face, goes on depositing its own metal", "100 to 250 °C": "no growth of Rh, with solid AlF3 favoured; the co-reactant by itself, from the clean face, goes on depositing its own metal", "275 to 325 °C": "no growth of Rh, with solid C favoured; the co-reactant by itself, from the clean face, goes on depositing its own metal", "350 °C": "the cycles deposit an excess of the co-reactant's metal, off the film's composition, with solid RhAl favoured; the co-reactant by itself, from the clean face, goes on depositing its own metal", "375 to 425 °C": "no growth of Rh, with solid C favoured; the co-reactant by itself, from the clean face, goes on depositing its own metal", "450 to 650 °C": "the cycles deposit an excess of the co-reactant's metal, off the film's composition, with solid C favoured; the co-reactant by itself, from the clean face, goes on depositing its own metal"}, "°C": [100, 150, 200, 250, 300, 350, 400], "Rh in a cycle": [0, 0, 0, 0, 0, 1.3, 0], "Al in a cycle": [0, 0, 0, -0.014, 0, 1500000, 0], "Rh from the precursor alone": [0, 0, 0, 0, 0, 0, 0], "atoms from AlH3(N(CH3)3) alone, in one dose after a long exposure of the clean face": [16, 620, 12000, 130000, 910000, 4800000, 11000000], "still_changing_in_the_last_cycle": "250 °C", "earlier_cycles_that_did_grow_where_the_last_doesn't,_if_ten_or_more": {"325 °C": 17}, "where_the_layer_swings_from_cycle_to_cycle_so_that_the_last_ones'_mean_is_given": "450 °C", "at_325_°C_where_the_cycles_give_no_growth": {"left_on_each_nm2": {"F*": 9.2, "AlF3*": 4.8, "C2*": 3.4}}}, "RPBE": {"outcomes": {"50 to 75 °C": "no growth of Rh, with solid AlF3 favoured", "100 to 150 °C": "no growth of Rh, with solid AlF3 favoured; the co-reactant by itself, from the clean face, goes on depositing its own metal", "175 °C": "no growth of Rh, with solid RhAl favoured; the co-reactant by itself, from the clean face, goes on depositing its own metal", "200 °C": "the cycles deposit an excess of the co-reactant's metal, with solid RhAl favoured; the co-reactant by itself, from the clean face, goes on depositing its own metal", "225 to 250 °C": "the cycles deposit an excess of the co-reactant's metal, off the film's composition, with solid RhAl favoured; the co-reactant by itself, from the clean face, goes on depositing its own metal", "275 to 500 °C": "the cycles deposit an excess of the co-reactant's metal, off the film's composition, with solid C favoured; the co-reactant by itself, from the clean face, goes on depositing its own metal", "525 to 650 °C": "etching, with solid C favoured; the co-reactant by itself, from the clean face, goes on depositing its own metal"}, "°C": [100, 150, 200, 250, 300, 350, 400], "Rh in a cycle": [0, 0, 0.034, 0.57, 3.5, 3.6, 8.5], "Al in a cycle": [0, -0.014, 6.7, 5500, 110000, 710000, 3300000], "Rh from the precursor alone": [0, 0, 0, 0, 0, -1.6, -1.9], "atoms from AlH3(N(CH3)3) alone, in one dose after a long exposure of the clean face": [0.64, 37, 940, 13000, 110000, 710000, 3300000], "where_the_layer_swings_from_cycle_to_cycle_so_that_the_last_ones'_mean_is_given": "175 to 225 °C", "at_175_°C_where_the_cycles_give_no_growth": {"left_on_each_nm2": {"AlF*": 14, "F*": 12, "Al*": 5.8, "Al(N(CH3)3)*": 0.064}}}, "rev-vdW-DF2, if every adsorbate crowds every other": {"50 to 100 °C": "no growth of Rh, with solid AlF3 favoured", "125 °C": "no growth of Rh, with solid C favoured", "150 °C": "no growth of Rh, with solid AlF3 favoured", "175 to 400 °C": "no growth of Rh, with solid RhF3 favoured", "425 °C": "no growth of Rh", "450 to 650 °C": "self-limited growth"}, "rev-vdW-DF2, if a metal atom can join or leave the film with one halogen, as at a kink": {"50 °C": "no growth of Rh, with solid AlF3 favoured", "75 to 275 °C": "no growth of Rh, with solid AlF3 favoured; the co-reactant by itself, from the clean face, goes on depositing its own metal", "300 to 325 °C": "no growth of Rh, with solid C favoured; the co-reactant by itself, from the clean face, goes on depositing its own metal", "350 °C": "the cycles deposit an excess of the co-reactant's metal, off the film's composition, with solid RhAl favoured; the co-reactant by itself, from the clean face, goes on depositing its own metal", "375 to 475 °C": "the cycles deposit an excess of the co-reactant's metal, off the film's composition, with solid C favoured; the co-reactant by itself, from the clean face, goes on depositing its own metal", "500 to 650 °C": "etching, with solid C favoured; the co-reactant by itself, from the clean face, goes on depositing its own metal"}}, "one_simulated_cycle": {"about": "Cycle 5 of rev-vdW-DF2's simulation at 350 °C, on each nm². Only the largest amounts are given.", "doses": [{"dose": "RhF6", "gases_given_off_less_taken_up": {"AlF(g)": 18, "RhF6(g)": -13, "RhF4(g)": 6.9, "RhF5(g)": 5.3, "HF(g)": 2.7, "AlHF2(g)": 0.17, "C2H2(g)": 0.028}, "left_after_its_purge": {"AlF*": 12, "Al*": 11, "C*": 3.1, "C2*": 2.5}}, {"dose": "AlH3(N(CH3)3)", "gases_given_off_less_taken_up": {"H2(g)": 860000, "AlH3(N(CH3)3)(g)": -570000, "N(CH3)3(g)": 570000, "HCN(g)": 4.9, "C2H4(g)": 4.6, "AlF(g)": 4.5, "CH4(g)": 0.69}, "left_after_its_purge": {"Al*": 16, "AlF*": 7.5, "C*": 3.0, "AlH*": 2.3, "C2*": 2.1, "CH*": 0.34}}]}, "simulated_window_up_to_400_°C": {"rev-vdW-DF2": "none", "r²SCAN+rVV10": "none", "optB88-vdW": "none", "RPBE": "none", "agreement": "No functional has one.", "rev-vdW-DF2, if every adsorbate crowds every other": "none", "rev-vdW-DF2, if the steps whose tops weren't found have no barrier": "none", "rev-vdW-DF2, if a metal atom can join or leave the film with one halogen, as at a kink": "none"}}